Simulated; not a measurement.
{"formula": "V6RhAl", "space_group": "Pm-3", "property": "optical response and colour of a metal", "method": {"name": "r²SCAN", "program": "dft", "known_error": "In our tests on 21 metals, its reflectance near 633 nm missed the measured one by 4 percentage points in the median, but by 19 to 28 in copper, TiN and AuAl₂, and in an earlier test by 38 in VN."}, "notes": ["The spectrum is that of independent particles, without local fields or spin–orbit coupling. The free electrons' damping isn't calculated, but taken as 0.1 eV. The transitions between bands are smeared by 0.1 eV, and their lifetimes, which would smooth peaks and dips, are left out.", "A reflectance is a flat surface's at normal incidence, and the colour is that of its mirror reflection in daylight. They and ε are means over polarisations. The film is free-standing and has that mean ε, and the sunlight is AM1.5G. The sphere is far smaller than the wavelength, and a value for a range is a mean over photon energy.", "The lowest plasmon is taken as the first energy at which ε₁ rises through zero with an ε₂ under 2, or under 5 if that zero is sharp. The strongest peak of energy loss can lie far higher. Over 8 eV ε₁ often grazes zero, so the plasmon can be many eV wide, and another zero could have counted. Its energy hasn't been tested against measurement."], "structure": {"cell": {"a": 4.756}, "sites": [["V", "6f", 0.2481, 0, 0.5], ["Rh", "1a", 0, 0, 0], ["Al", "1b", 0.5, 0.5, 0.5]], "relaxed_in": "r²SCAN", "starting_structure": "a calculated one, made by putting other elements into a structure from the Materials Project or the Crystallography Open Database and relaxing it with the learned potential PET-OMat"}, "values": {"unscreened_plasma_energy_of_free_electrons_eV": 2.9, "lowest_plasmon_eV": 10.35, "interband_onset_eV": null, "reflectance_percent": {"450 nm": 61, "550 nm": 67, "633 nm": 65, "650 nm": 65}, "permittivity_at_633_nm": {"ε1": -6.3, "ε2": 33}, "interband_ε2": {"0.5 eV": 106, "0.75 eV": 62, "1 eV": 67, "1.25 eV": 70, "1.5 eV": 47, "2 eV": 33, "3 eV": 19, "5 eV": 9.8}, "plasmonic_quality_−ε1/ε2_at_633_nm": 0.19, "colour_CIELAB": {"L*": 85, "a*": -1, "b*": 4, "C*": 4}, "sunlight_absorbed_by_an_opaque_piece_percent": 33, "daylight_through_a_10_nm_film_percent": 14, "absorption_of_a_small_sphere_in_water_um2_per_um3": {"400 to 700 nm": 11, "700 to 1350 nm": 2.7}, "mean_interband_ε2_from_800_to_2500_nm": 67}, "ground_state": {"method": "r²SCAN", "program": "dft", "energy_above_hull_meV_per_atom": 40, "magnetic_order": "none"}, "notes_on_the_results": {"notes": ["The mean ε₁ first rises through zero at 0.70 eV, but with an ε₂ of 68 that is too damped to count as a plasmon. The lowest zero that is sharp, or has little loss, is the plasmon at 10.35 eV.", "The mean ε₂ of the transitions between bands is already over 1 at 0.3 eV, the lowest energy that is looked at, so no onset is given. A clear window, in which it stays under 1 just above the plasmon, is looked for only where the plasmon lies under 5 eV.", "The absorption of a small sphere of it in water has no strong, clear peak between 0.5 and 5 eV, but rises to 50 μm² per μm³ by 5 eV. The sphere's plasmon needs ε₁ near −3.5 and a small ε₂."]}, "run_times": {"this_property": ["r²SCAN single point with independent-particle optics (8 atoms, 9×9×9 k-mesh, 70 empty bands, k·p interpolation between the k-points): 3.8 min on 4 vCPUs (AMD EPYC)."]}}